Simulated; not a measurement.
{"formula": "EuI2", "space_group": "P2_1/c", "property": "phonon spectrum", "method": {"name": "harmonic phonons by finite displacements in r²SCAN+rVV10", "program": "The DFT code for the forces and phonopy 4.13 for the interpolation, with our own scripts for the force constants and sums", "known_error": "In our tests of r²SCAN on magnetic insulators, mostly with a U, the highest optical frequency at Γ, without any longitudinal shift, was typically 1% from the measured one and at worst 35% (17 crystals), and the entropy, which lacks the spins' part, up to 22% too low (4)."}, "notes": ["The force constants are from frozen waves at 8 distinct wavevectors, on a superlattice that is at least 15 Å across.", "The LO–TO splitting is from Born charges and ε∞ found by perturbation theory with PBEsol+U, on the crystal as relaxed in PBEsol+U, with a U of 8.8 eV on Eu, so the longitudinal modes and the highest frequency are less sure than the rest.", "The optical frequencies at Γ are without the shift of the longitudinal modes.", "The sums over the modes are given whether or not the crystal survives to each temperature, and leave out anharmonicity, thermal expansion and the spins' part.", "An instability between the calculated wavevectors could be missed, as could a weak one to a uniform strain.", "The Debye temperature is that of a Debye spectrum with the same mean frequency, and can lie far from the usual one, which rests on the sound waves.", "The dispersion's lines are in the reciprocal axes of the conventional cell, and run from Γ up to the wave that doubles the primitive cell. A point with * is interpolated, which is least sure for the lowest branches, and can make a real mode imaginary. At ζ = 0 the longitudinal modes have their shift for that direction.", "Wavevectors q are in the reciprocal axes of the conventional cell.", "The values leave out spin–orbit coupling.", "The remaining notes are on the crystal's structure and ground state.", "r²SCAN can make the volume of a compound of divalent Eu 5% too small.", "r²SCAN puts europium's filled 4f states too high, so the real gap may be much wider than r²SCAN's.", "With spin–orbit coupling a gap in r²SCAN+rVV10 is usually too narrow, so it needn't be nearer the real one than the gap without.", "r²SCAN+rVV10 can choose the wrong magnetic order, or give one to a crystal that really has none."], "values": {"has_imaginary_modes": false, "highest_frequency_cm-1": 135, "optical_frequencies_at_gamma_cm-1": [35, 39, 42, 45, 47, 48, 49, 49, 59, 60, 64, 64, 66, 69, 71, 76, 77, 77, 84, 88, 88, 90, 90, 94, 101, 102, 104, 108, 110, 112, 112, 113, 118], "highest_longitudinal_frequency_at_gamma_cm-1": 135, "frequencies_at_zone_boundary_cm-1": {"q = (1/2, 0, 0)": [23, 29, 30, 30, 35, 40, 40, 40, 47, 52, 53, 56, 59, 59, 65, 67, 67, 67, 73, 77, 78, 83, 90, 91, 92, 94, 97, 99, 103, 104, 105, 112, 114, 115, 119, 127], "q = (1/2, 1/2, 1/2)": [24, 24, 35, 35, 38, 38, 41, 41, 45, 45, 49, 49, 63, 63, 66, 66, 73, 73, 86, 86, 90, 90, 90, 90, 96, 96, 97, 97, 99, 99, 105, 105, 112, 112, 114, 114], "q = (0, 0, 1/2)": [26, 26, 28, 28, 36, 36, 42, 42, 52, 52, 56, 56, 64, 64, 70, 70, 71, 71, 80, 80, 81, 81, 85, 85, 95, 95, 97, 97, 104, 104, 110, 110, 111, 111, 117, 117], "q = (0, 1/2, 0)": [27, 27, 30, 30, 42, 42, 43, 43, 53, 53, 56, 56, 59, 59, 62, 62, 68, 68, 76, 76, 81, 81, 86, 86, 90, 90, 96, 96, 102, 102, 110, 110, 115, 115, 126, 126], "q = (0, 1/2, 1/2)": [28, 28, 38, 38, 39, 39, 43, 43, 47, 47, 55, 55, 64, 64, 67, 67, 71, 71, 75, 75, 84, 84, 88, 88, 96, 96, 98, 98, 101, 101, 105, 105, 116, 116, 116, 116], "q = (1/2, 0, 1/2)": [28, 28, 32, 32, 39, 39, 41, 41, 51, 51, 53, 53, 59, 59, 70, 70, 74, 74, 79, 79, 84, 84, 87, 87, 92, 92, 95, 95, 104, 104, 107, 107, 113, 113, 120, 120], "q = (1/2, 1/2, 0)": [30, 30, 33, 33, 35, 35, 41, 41, 44, 44, 57, 57, 59, 59, 66, 66, 72, 72, 75, 75, 79, 79, 88, 88, 93, 93, 97, 97, 107, 107, 110, 110, 113, 113, 119, 119]}, "dispersion_cm-1": {"(ζ, 0, 0)": {"ζ = 0": [0, 0, 0, 35, 39, 42, 45, 48, 48, 49, 49, 59, 60, 64, 65, 66, 71, 73, 76, 77, 77, 84, 88, 88, 90, 94, 94, 101, 103, 104, 108, 110, 112, 113, 118, 132], "ζ = 1/4*": [13, 18, 23, 35, 35, 40, 43, 45, 47, 50, 52, 56, 60, 63, 65, 66, 68, 72, 75, 76, 80, 81, 88, 90, 90, 94, 98, 101, 102, 104, 105, 112, 113, 114, 119, 130], "ζ = 1/2": [23, 29, 30, 30, 35, 40, 40, 40, 47, 52, 53, 56, 59, 59, 65, 67, 67, 67, 73, 77, 78, 83, 90, 91, 92, 94, 97, 99, 103, 104, 105, 112, 114, 115, 119, 127]}, "(0, ζ, 0)": {"ζ = 0": [0, 0, 0, 35, 40, 42, 45, 47, 48, 49, 49, 59, 60, 64, 64, 66, 69, 71, 76, 77, 78, 85, 88, 88, 90, 91, 94, 101, 102, 104, 110, 112, 112, 113, 118, 135], "ζ = 1/4*": [14, 16, 28, 34, 37, 41, 44, 45, 49, 51, 52, 53, 58, 63, 65, 67, 69, 70, 74, 80, 81, 83, 84, 86, 90, 91, 93, 97, 102, 106, 111, 111, 114, 115, 119, 133], "ζ = 1/2": [27, 27, 30, 30, 42, 42, 43, 43, 53, 53, 56, 56, 59, 59, 62, 62, 68, 68, 76, 76, 81, 81, 86, 86, 90, 90, 96, 96, 102, 102, 110, 110, 115, 115, 126, 126]}, "(0, 0, ζ)": {"ζ = 0": [0, 0, 0, 35, 39, 42, 45, 48, 48, 49, 49, 59, 60, 64, 64, 66, 69, 71, 76, 77, 77, 84, 88, 89, 90, 94, 101, 102, 104, 108, 110, 110, 112, 113, 118, 120], "ζ = 1/4*": [14, 15, 23, 36, 37, 42, 42, 43, 44, 51, 55, 58, 63, 64, 68, 68, 72, 73, 74, 76, 79, 83, 87, 87, 93, 93, 99, 100, 105, 108, 109, 110, 112, 112, 117, 119], "ζ = 1/2": [26, 26, 28, 28, 36, 36, 42, 42, 52, 52, 56, 56, 64, 64, 70, 70, 71, 71, 80, 80, 81, 81, 85, 85, 95, 95, 97, 97, 104, 104, 110, 110, 111, 111, 117, 117]}}, "density_of_states": {"bin_width_cm-1": 10, "percent_of_modes": [0, 1, 5, 10, 11, 8, 10, 10, 10, 12, 10, 10, 2, 0]}, "mean_frequency_cm-1": 73, "mean_frequency_by_element_cm-1": {"Eu": 75, "I": 73}, "debye_temperature_of_the_mean_frequency_K": 141, "widest_gap_cm-1": 0, "zero_point_energy_meV_per_atom": 13.7, "vibrational_free_energy_meV_per_atom": {"50 K": 11, "100 K": 0, "200 K": -37, "298 K": -87, "600 K": -284, "1000 K": -605}, "vibrational_entropy_J_per_K_mol_atoms": {"50 K": 13.2, "100 K": 27.2, "200 K": 43.6, "298 K": 53.3, "600 K": 70.7, "1000 K": 83.4}, "isochoric_heat_capacity_J_per_K_mol_atoms": {"50 K": 17.2, "100 K": 22.5, "200 K": 24.3, "298 K": 24.6, "600 K": 24.9, "1000 K": 24.9}, "isochoric_specific_heat_at_298_K_J_per_g_K": 0.182, "mean_on_site_force_constant_N_per_m": {"Eu": 58, "I": 46}, "rms_displacement_along_one_axis_at_298_K_Å": {"Eu": 0.137, "I": 0.148}, "rms_displacement_along_one_axis_at_0_K_Å": {"Eu": 0.043, "I": 0.048}, "rms_displacement_by_axis_at_298_K_Å": {"Eu": {"a": 0.146, "b": 0.125, "c": 0.141}, "I": {"a": 0.154, "b": 0.144, "c": 0.151}}}, "structure": {"cell": {"a": 7.501, "b": 8.219, "c": 7.823, "beta": 97.83}, "sites": [["Eu", "4e", 0.2106, 0.055, 0.3079], ["I", "4e", 0.0816, 0.7266, 0.5033], ["I", "4e", 0.4008, 0.1072, 0.7172]], "relaxed_in": "r²SCAN+rVV10", "starting_structure": "a measured one from the Crystallography Open Database"}, "ground_state": {"method": "r²SCAN+rVV10", "program": "dft", "energy_above_hull_meV_per_atom": 0, "magnetic_order": "ferromagnetic"}, "notes_on_the_results": {"notes": ["The zone's boundary is listed only where a wave doubles the cell. The softest mode there has 56% of its kinetic energy on I and 44% on Eu, and moves the atoms mostly along c.", "The spectrum has no gap wider than 6 cm⁻¹.", "The forces are those of its calculated ferromagnetic order at 0 K."]}, "run_times": {"this_property": ["r²SCAN+rVV10 single point, 82 runs (spin-polarised): from 24 s (12 atoms, 4×4×4 k-mesh) to 3.4 min (24 atoms, 32 k-points) on 16 vCPUs, summing to 2.4 h.", "PBEsol+U single point (12 atoms, 3×3×3 k-mesh, spin-polarised): 28 s on 4 vCPUs (Intel Xeon).", "PBEsol+U relaxation, 2 runs (12 atoms, spin-polarised): 16 s (3×3×3 k-mesh, 6 steps) and 23 s (90 k-points, 2 steps) on 16 vCPUs (Intel Xeon).", "PBEsol+U single point with band energies, 3 runs (12 atoms, 90 k-points, spin-polarised): from 26 s (bands at 38 k-points) to 65 s (bands at 71 k-points) on 16 vCPUs (Intel Xeon), summing to 2.0 min.", "PBEsol+U DFPT permittivity and Born charges with their ground state (12 atoms, 3×3×3 k-mesh, further k-points of its own for the field's response, spin-polarised): 3.1 min on 16 vCPUs (Intel Xeon).", "phonopy, phonon spectrum and thermal properties from given force constants (12 atoms): 4 s on 4 vCPUs (Intel Xeon).", "phonopy, phonon density of states from given force constants (12 atoms): 2 s on 4 vCPUs (Intel Xeon).", "phonopy, phonon dispersion from given force constants (12 atoms): 1 s on 4 vCPUs (Intel Xeon).", "Together these used 40 vCPU-hours."]}}